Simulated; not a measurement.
{"formula": "Cs(NH3)NH2", "space_group": "Pnma", "property": "refractive index and optical absorption", "method": {"name": "r²SCAN by independent particles, moved to HSE06's gap, without excitons, local fields, phonons or spin–orbit coupling", "program": "dft", "known_error": "In our tests on 54 crystals with direct gaps over 1.2 eV, it missed the refractive index measured below the gap by 3% on average, while Abbe numbers were about a quarter too high, and absorption near the edge was often only half the measured."}, "notes": ["The onsets share the error of HSE06's gap. In our tests on 150 semiconductors to which it gave 1 to 4 eV, HSE06 missed the measured gap by 0.3 eV on average, and was up to about 1 eV too narrow in ionic ones.", "The remaining notes are on the crystal's structure and ground state.", "The gap in r²SCAN is typically 20 to 30% too narrow, by our tests."], "caution": "The crystal's structure or ground state is in some doubt; see the notes after the results.", "structure": {"cell": {"a": 7.015, "b": 5.636, "c": 9.813}, "sites": [["Cs", "4c", 0.2047, 0.25, 0.0541], ["N", "4c", 0.1217, 0.25, 0.3695], ["N", "4c", 0.387, 0.25, 0.7231], ["H", "4c", 0.1164, 0.25, 0.4738], ["H", "4c", 0.2426, 0.25, 0.7121], ["H", "4c", 0.2658, 0.25, 0.3522], ["H", "8d", 0.0882, 0.6009, 0.282]], "relaxed_in": "r²SCAN", "starting_structure": "a calculated one from the Materials Project"}, "values": {"refractive_index_at_long_wavelengths": 1.63, "electronic_permittivity": 2.65, "refractive_index_at_589_nm": 1.65, "refractive_index_at_589_nm_by_polarisation": {"along a": 1.63, "along b": 1.7, "along c": 1.63}, "birefringence_at_long_wavelengths": 0.06, "birefringence_at_589_nm": 0.077, "abbe_number": 33, "onset_of_direct_absorption_at_1_per_μm_eV": 3.73, "onset_above_band_gap_eV": 0.11, "onset_of_direct_absorption_at_10_per_μm_eV": 5.53, "direct_absorption_at_589_nm_per_μm": 0, "efficiency_of_an_ideal_solar_cell_0.5_μm_thick_by_direct_absorption_percent": 0.4}, "ground_state": {"method": "r²SCAN", "program": "dft", "energy_above_hull_meV_per_atom": 15, "magnetic_order": "none"}, "notes_on_the_results": {"notes": ["Every transition is moved up by 0.81 eV, which makes the least direct gap 3.62 eV, as in HSE06. That is also its band gap.", "The transition across r²SCAN's least direct gap, at Γ, is forbidden or nearly so: its Kane energy 2|p|²/m is under 0.01 eV. The first transition at that point whose mean Kane energy is 1 eV or more lies 0.06 eV higher.", "Some polarisation reaches 1 per μm at 3.69 eV, and at 5.24 eV all of them do, a spread of 1.54 eV. By axis, it is first reached at 5.24 eV along a, 3.69 eV along b and 4.96 eV along c.", "Up to 11 eV, the mean ε₂, smoothed by 0.1 eV, has peaks of 0.95 at 5.8 eV and 2.1 at 7.7 eV.", "The remaining notes are on the crystal's structure and ground state.", "The crystal lies 15 meV per atom above another structure of this formula, one from the Materials Project in space group Pnma too but with its atoms arranged differently."]}, "run_times": {"this_property": ["HSE06 single point with band energies (32 atoms, 24 k-points, bands at 4 k-points): 15 s on 16 vCPUs (AMD EPYC).", "r²SCAN single point with independent-particle optics (32 atoms, 48 k-points, 24-point k-mesh for the optics, 136 bands, k·p interpolation between the k-points): 43 s on 4 vCPUs (AMD EPYC).", "r²SCAN single point with independent-particle optics (32 atoms, 48 k-points, 1 k-point for the optics, 48 empty bands): 19 s on 4 vCPUs (AMD EPYC).", "Together these used 8.1 vCPU-minutes."]}}